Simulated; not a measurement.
{"formula": "NdBi2O4I", "space_group": "P4/mmm", "property": "Bader charges", "method": {"name": "r²SCAN, with Bader's analysis of the density", "program": "our DFT code", "known_error": "In our tests on ten compounds of lanthanides with 4f in the core, our DFT code's charge on the lanthanide was 0.03 to 0.08 e higher than VASP's, and no other element's differed by more."}, "notes": ["A Bader charge is not an oxidation state: in a salt it's usually smaller, and in an alloy it also counts how the atoms share the space.", "Our own script averages the atoms' charges, and gives any maximum of the density on a bond between two like atoms of a non-metal or metalloid to those atoms.", "The values leave out spin–orbit coupling.", "The remaining notes are on the crystal's structure and ground state.", "Nd is calculated as trivalent, with its 4f electrons held in the core, so their moment and levels are left out. Its PAW file is pslibrary's, regenerated with an added f projector that was set by agreement with VASP.", "The gap in r²SCAN is typically 20 to 30% too narrow, by our tests.", "With spin–orbit coupling a gap in r²SCAN is usually too narrow, so it needn't be nearer the real one than the gap without.", "The ground state's values with spin–orbit coupling are our DFT code's without it, plus the changes that VASP finds in r²SCAN, since our DFT code can't add it with our PAW files that hold 4f electrons in the core."], "caution": "The crystal's structure or ground state is in some doubt; see the notes after the results.", "structure": {"cell": {"a": 3.978, "c": 9.744}, "sites": [["Nd", "1a", 0, 0, 0], ["Bi", "2h", 0.5, 0.5, 0.2587], ["O", "4i", 0, 0.5, 0.1499], ["I", "1b", 0, 0, 0.5]], "relaxed_in": "r²SCAN", "starting_structure": "a measured one from the Crystallography Open Database"}, "values": {"mean_charges_e": {"Nd": 2.26, "Bi": 1.83, "O": -1.32, "I": -0.65}, "mean_basin_volumes_Å3": {"Nd": 15.9, "Bi": 20.8, "O": 13.9, "I": 41.0}}, "ground_state": {"method": "r²SCAN", "program": "our DFT code", "energy_above_hull_meV_per_atom": 0, "magnetic_order_without_4f_moments": "none"}, "notes_on_the_results": {"notes": ["The remaining notes are on the crystal's structure and ground state.", "The ground state's band edges weren't searched for again with spin–orbit coupling, so its gap with that may be too wide."]}, "run_times": {"this_property": ["Our DFT code, r²SCAN single point with Bader charges (8 atoms, 256 k-points): 11 s on 4 vCPUs (AMD EPYC)."]}}